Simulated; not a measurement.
{"step": "Mo((CH3)3CN)2(N(CH3)2)2* → Mo((CH3)3CN)2(N(CH3)2)* + N(CH3)2*", "covered_by": "Al*, 9 in the cell, or 5.4 a nm²", "face": "Mo(321)", "about": "Part of a network of reactions for the thermal atomic layer deposition of Mo on itself. The slab was cut from the crystal at rev-vdW-DF2's lattice (a = 3.149 Å), and is 8.2 Å thick, with its lowest 45% of atoms held. It has narrow (110) terraces, between close-packed steps. In rev-vdW-DF2's tests of this slab with Cl, CO and an adatom, a finer k-mesh than the energies' moved an energy of adsorption by up to 0.02 eV (0.9%), a wider cell (where the site was the same) by 0.010 eV (0.5%), and more held layers by 0.007 eV (0.4%), where the percentages are of those energies' mean size.", "method": "Plane-wave PAW DFT in our DFT code. rev-vdW-DF2 made the structures and vibrations, from starts that learned potentials proposed, and r²SCAN+rVV10, optB88-vdW and RPBE are single points on those structures. optB88-vdW is close kin to rev-vdW-DF2, so their agreement shows little. RPBE has no dispersion, so it binds large fragments too weakly, to the slab and to each other. A star marks what is adsorbed. Energies are electronic, with no zero-point energy unless they say so. PET-MAD ran with D3 dispersion. The slab is Mo99, with its lowest 45 atoms held, in a cell of 1.67 nm² by 30 Å, with a dipole correction. Its k-mesh is 2×2 shifted for structures and 2×2 shifted for energies, which are extrapolated from a Gaussian smearing of 0.2 eV. Each energy had a search for lower electronic states. rev-vdW-DF2's also tested for a magnet, and the other methods have spin only where it found one. In a bond or a structure the slab's atoms are marked (s) and the layer's (l), and z is from the slab's highest atom under the layer alone. Atoms count as bonded within 1.22 times the sum of their covalent radii plus 0.1 Å, and hollows of different stacking aren't told apart. Wavenumbers are with the slab held still, so by the reduced mass the stretch of a bond to one of its atoms is too low, by up to about half where that atom is much the lighter. The layer is held still too, so the stretch of a heavy atom's bond to one of its light atoms can be several times too low. The layer serves as the surface. Its atoms stay near their places in the lowest arrangement found in which all touch the slab, and none of the slab's moves by over about 1.8 Å. Each energy is taken against that layer alone. Whatever the equation names is added to the whole layer. Whether such a layer would form, or last at a process's temperature, isn't tested here. Each reactant and product is at its lowest found, in a cell of its own with the whole layer.", "the_layer_alone_in_rev-vdW-DF2": {"copies_by_their_bonds": {"Al to 6 Mo": 9}, "contacts_of_bonding_length_between_copies": {"Al–Al": 9}}, "search": "The learned potential PET-MAD began 18 scans and 40 guesses with the bonds half made, and refined the lowest. DFT tried 1 of its lowest paths, and a lower one may exist. Moves between sites are taken to be faster than the step.", "known_errors": ["Against 15 barriers of small molecules on Ru, Rh, Ir and NiAl, derived from measurements (three are those of functionals that match molecular beams, one of them RPBE), the mean absolute error was 0.41 eV (46% of the mean size) in rev-vdW-DF2, 0.50 (55%) in r²SCAN+rVV10, 0.35 (39%) in optB88-vdW and 0.16 (18%) in RPBE. On average rev-vdW-DF2 put the 7 from the gas 0.56 eV (77%) too low, the 5 splittings on the surface 0.29 eV (31%) too low and the 3 recombinations 0.28 eV (22%) too high. In rev-vdW-DF2, 29 differences between them of over 0.2 eV (0.87 on average) were 58% off, and 86% had the right sign. So rev-vdW-DF2 missed our pass mark (0.2 eV and 25%, with differences under 50% off and 85% right in sign). RPBE met it. Trends between faces are barely tested. No measured case had a halogen, a precursor or a large ligand, or was on Mo or a silicide.", "In all 26 whole reactions that were checked against tabulated enthalpies (of metal halides, carbonyls and RuO₄), all four methods put the way from the gaseous precursor to the film too far uphill, by a mean 1.6 to 1.9 eV a molecule (47% to 57% of the mean size). Their spread doesn't show this error, and how it's shared among the steps is unknown.", "That check is of clean faces. Among spectators only two values were checked, water's binding among O on Ru and CO's barrier to burning among O on Rh (with 0.44 of a layer, against the measured 0.5), and the mean absolute error was 0.18 eV (20% of the mean size) in rev-vdW-DF2, 0.33 (37%) in r²SCAN+rVV10, 0.18 (21%) in optB88-vdW and 0.27 (30%) in RPBE. These are too few for a pass.", "A lower arrangement may exist. A fragment that is no step's reactant has seldom had such a start.", "Of 161 random states and tops on covered faces, a search twice as long from another seed found one lower by over 0.1 eV for 29 (18%), by 1.12 eV at most, and only a higher one for 25. It found one for 1 of the 2 that had none.", "In 14 random cases with no spin in the narrower cells, VASP's r²SCAN+rVV10 gave the saddles' heights over their two ends within 0.008 eV of this program's on average (1.0% of their mean size), and 0.04 eV at worst."], "outcome": "The top is a saddle that was converged on DFT's forces, with a negative curvature along its mode. DFT relaxations from its two sides gave the structures before and after it. Those could stop at 0.05 eV/Å, so either may be a shelf and no true minimum.", "top_above_the_reactants_eV": {"covered": {"rev-vdW-DF2": 0.11, "r²SCAN+rVV10": 0.12, "optB88-vdW": 0.11, "RPBE": -0.02, "range": "0.14 eV, of values near zero (0.01 eV without RPBE)"}}, "top_above_the_free_molecule_eV": {"covered": {"rev-vdW-DF2": -2.86, "r²SCAN+rVV10": -3.3, "optB88-vdW": -2.93, "RPBE": 0.94, "range": "4.24 eV, 169% of their mean size (0.44 eV without RPBE)", "signs": "differ, but only by RPBE's"}}, "rates": {"about": "By transition-state theory, at kT/h over the highest in free energy of the top and the two sides, with no tunnelling, diffusion or count of equivalent paths. Where two fragments meet, a constant is per site, and is to be multiplied by both coverages. The adsorbate's atoms vibrate harmonically on a rigid slab, with imaginary modes and those under 50 cm⁻¹ raised to that, which understates the entropy of what is loosely bound. They leave out the layer's own vibrations and the entropy of its arrangements. The products apart have no energy here, so no rise to them is counted.", "°C": [200, 300, 400], "forward": {"rev-vdW-DF2_zero_point_change_to_the_top_eV": -0.04, "rev-vdW-DF2_prefactor_over_the_top_at_300_°C_per_s": "2.3e+13", "log10_rate_constant_per_s": {"rev-vdW-DF2": [12.6, 12.7, 12.9], "r²SCAN+rVV10": [12.5, 12.7, 12.8], "optB88-vdW": [12.6, 12.8, 12.9], "RPBE": [13.0, 13.1, 13.1], "range": [0.5, 0.4, 0.3], "range_without_RPBE": [0.1, 0.1, 0.1]}}, "from_the_gas": {"about": "Of an ideal gas that is trapped at every collision, and then either leaves or takes this step, on 15 sites a nm².", "collisions_per_site_and_s_at_10_Pa": [4500.0, 4100.0, 3700.0], "log10_chance_per_collision": {"rev-vdW-DF2": [0.0, 0.0, 0.0], "r²SCAN+rVV10": [0.0, 0.0, 0.0], "optB88-vdW": [0.0, 0.0, 0.0], "RPBE": [-23.3, -21.3, -19.8], "range": [23.3, 21.3, 19.8], "range_without_RPBE": [0.0, 0.0, 0.0]}}}, "in_rev-vdW-DF2": {"apart": {"Mo((CH3)3CN)2(N(CH3)2)2*": "Mo to 2 Al and 3 Mo; N to 1 Al (×2); N to 1 Mo (×2)"}, "along_the_path": {"before": {"eV_against_the_top_on_the_structures_mesh": -0.11, "parting_Mo1–N34_Å": 2.37, "bonded": "Mo to 2 Al and 3 Mo; N to 1 Al (×2); N to 1 Mo (×2)"}, "top": {"eV_against_the_top_on_the_structures_mesh": 0.0, "parting_Mo1–N34_Å": 2.92, "bonded": "Mo to 2 Al and 3 Mo; N to 1 Al (×2); N to 1 Mo (×2)"}, "after": {"eV_against_the_top_on_the_structures_mesh": -1.27, "parting_Mo1–N34_Å": 4.62, "bonded": "Mo to 2 Al and 3 Mo; N to 1 Al; N to 1 Mo (×2); H to 1 Mo; N to 1 Al and 1 Mo"}}, "at_the_top": {"bonds_to_the_slab_Å": {"Mo1–Mo(s)": [2.66, 3.03, 3.11], "Mo1–Al(l)": [2.88, 3.04], "N15–Al(l)": [1.94], "N29–Mo(s)": [2.1], "N34–Al(l)": [1.89], "N43–Mo(s)": [2.2]}, "own_bonds_Å": {"C2–C6": 1.53, "C6–C7": 1.55, "C6–C11": 1.55, "Mo1–N15": 1.98, "C6–N15": 1.5, "C16–C20": 1.54, "C20–C21": 1.54, "C20–C25": 1.55, "Mo1–N29": 1.96, "C20–N29": 1.5, "C30–N34": 1.46, "N34–C35": 1.46, "Mo1–N43": 2.18, "C39–N43": 1.46, "N43–C44": 1.47}, "bader_charge_e": -2.07, "bader_charges_e": {"Mo1": 1.2, "C2": 0.03, "C6": 0.35, "C7": 0.01, "C11": 0.01, "N15": -1.4, "C16": 0.01, "C20": 0.33, "C21": 0.01, "C25": -0.01, "N29": -1.11, "C30": 0.32, "N34": -1.34, "C35": 0.28, "C39": 0.26, "N43": -1.08, "C44": 0.3}, "work_function_eV": {"the_layer_alone": 4.58, "with_it": 3.58}, "wavenumbers_cm-1": "78i 37 55 65 84 102 115 120 122 133 148 161 167 186 200 211 216 218 221 228 234 243 246 252 276 281 289 294 301 312 318 333 346 359 367 391 395 423 427 435 445 479 498 509 513 520 533 546 565 760 768 874 880 886 894 895 907 921 924 929 945 981 997 1000 1004 1008 1030 1041 1068 1091 1110 1116 1118 1133 1141 1163 1166 1178 1185 1190 1209 1319 1325 1328 1334 1341 1357 1365 1373 1379 1399 1401 1407 1408 1411 1415 1419 1422 1426 1429 1434 1436 1438 1441 1447 1454 1458 1471 1474 1476 1478 2592 2780 2844 2853 2893 2899 2901 2902 2903 2909 2925 2933 2941 2945 2960 2971 2975 2985 2987 2994 3003 3011 3027 3032 3039 3043 3050 3081 3091 3113", "structure_Å": "Mo1 0.00 0.00 2.03; C2 -0.65 -1.55 5.20; H3 -0.89 -2.06 6.14; H4 0.36 -1.12 5.29; H5 -1.36 -0.72 5.06; C6 -0.71 -2.53 4.01; C7 -2.12 -3.17 3.96; H8 -2.10 -4.06 3.31; H9 -2.38 -3.52 4.97; H10 -2.91 -2.51 3.62; C11 0.21 -3.74 4.34; H12 1.16 -3.44 4.78; H13 0.40 -4.34 3.43; H14 -0.31 -4.38 5.06; N15 -0.36 -1.80 2.75; C16 0.26 3.74 4.01; H17 0.03 4.45 3.20; H18 0.85 4.27 4.77; H19 -0.68 3.43 4.48; C20 1.10 2.54 3.50; C21 1.13 1.53 4.65; H22 1.56 0.57 4.34; H23 1.71 1.92 5.50; H24 0.11 1.34 5.01; C25 2.50 3.13 3.18; H26 3.16 3.11 4.06; H27 2.41 4.18 2.85; H28 3.00 2.58 2.36; N29 0.58 1.86 2.27; C30 2.83 -2.19 3.47; H31 2.57 -2.03 4.53; H32 3.88 -2.55 3.43; H33 2.19 -2.98 3.05; N34 2.68 -0.94 2.72; C35 3.66 -0.02 3.27; H36 3.49 0.14 4.36; H37 4.69 -0.43 3.19; H38 3.62 0.96 2.78; C39 -3.10 -0.40 2.48; H40 -2.90 -1.32 1.92; H41 -4.12 0.01 2.23; H42 -3.18 -0.64 3.55; N43 -2.08 0.62 2.24; C44 -2.28 1.64 3.28; H45 -1.69 2.52 3.06; H46 -2.02 1.24 4.28; H47 -3.35 1.93 3.30; Mo(s) 0.02 -0.44 -0.59; Mo(s) -2.02 1.23 0.13; Mo(s) 0.37 2.55 0.30; Al(l) -0.12 -2.71 1.05; Al(l) 2.49 -1.29 0.86"}}, "notes": ["On the clean face's lowest proposed path DFT found no saddle, as it only falls towards the products, so there is no top to compare.", "In RPBE the reactant lies above the free molecule at this structure, so barriers and rates from that state mean little there."], "doubts": ["Some of these results are doubtful; see the notes after them."], "notes_on_the_results": {"doubts": ["In rev-vdW-DF2 3 of 7 starts of Mo((CH3)3CN)2(N(CH3)2)2* on the clean face didn't stay as they were. The lowest of those became Mo((CH3)3CN)2(N(CH3)2)* + N(CH3)2*, 1.67 eV below the given state, which may be short-lived."]}, "run_times": ["a search for a fragment's layers with the learned potential PET-MAD (135 atoms): 2,510 s on 16 vCPUs (Intel Xeon).", "anneals by molecular dynamics, and relaxations with a learned potential, and not DFT (108 atoms): 92 s on one shared H100.", "relaxations with a learned potential, and not DFT (108 atoms): 2 s on one shared H100.", "rev-vdW-DF2 relaxation of a slab in our DFT code, 2 runs (108 atoms): 187 to 347 s each on 16 vCPUs (Intel Xeon).", "rev-vdW-DF2 single point on a slab in our DFT code, with a search for lower electronic states, 4 runs (108 to 155 atoms): 51 to 895 s each on 16 vCPUs (AMD EPYC, Intel Xeon).", "a search for a fragment's poses with the learned potential PET-MAD (155 atoms): 5,579 s on 16 vCPUs (Intel Xeon).", "a search for a step's saddles with the learned potential PET-MAD (155 atoms): 1,213 s on 16 vCPUs (AMD EPYC).", "rev-vdW-DF2 search for a saddle and its ends in our DFT code, with the learned potential PET-MAD choosing the steps (155 atoms): 2,745 s on 16 vCPUs (Intel Xeon).", "r²SCAN+rVV10 single point on a slab in our DFT code, with a search for lower electronic states, 2 runs (108 to 155 atoms): 274 to 412 s each on 16 vCPUs (AMD EPYC).", "optB88-vdW single point on a slab in our DFT code, with a search for lower electronic states, 2 runs (108 to 155 atoms): 112 to 291 s each on 16 vCPUs (AMD EPYC, Intel Xeon).", "RPBE single point on a slab in our DFT code, with a search for lower electronic states, 2 runs (108 to 155 atoms): 67 to 111 s each on 16 vCPUs (AMD EPYC, Intel Xeon).", "rev-vdW-DF2 force constants of an adsorbate by finite differences in our DFT code, 8 runs (155 atoms): 1,666 to 5,424 s each on 16 vCPUs (AMD EPYC, Intel Xeon)."]}